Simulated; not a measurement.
{"formula": "Na3NiRh3S8", "space_group": "R-3m", "property": "effective masses", "method": {"name": "r²SCAN without spin–orbit coupling or phonons, as the bare bands' conductivity masses, averaged over each edge's carriers at 300 K", "program": "The DFT code and BoltzTraP2 26.3.1", "known_error": "We have no test on the edges of a gap that may lie between d levels, whose masses depend strongly on the functional."}, "notes": ["A carrier's mass is the harmonic mean over directions.", "The distance to the next band is the least at one k-point, among the states within 0.1 eV of the edge.", "Coordinates of k are in the reciprocal axes of the conventional cell."], "caution": "Some of these results are doubtful; see the notes after them.", "structure": {"cell": {"a": 7.063, "c": 19.267}, "sites": [["Na", "9d", 0.5, 0, 0.5], ["Ni", "3a", 0, 0, 0], ["Rh", "9e", 0.5, 0, 0], ["S", "6c", 0, 0, 0.2694], ["S", "18h", 0.1614, 0.8386, 0.0613]], "relaxed_in": "r²SCAN", "starting_structure": "a calculated one from the Alexandria database"}, "values": {"electron_mass_mₑ": 0.72, "electron_masses_by_direction_mₑ": {"in the ab plane": 0.65, "along c": 0.91}, "electron_density_of_states_mass_mₑ": 1.6, "effective_density_of_conduction_states_at_300_K_per_cm3": 5.3e+19, "conduction_bottom_at": "zone-boundary point k = (0, 0.5, 1)", "distance_to_the_next_conduction_band_eV": 0.47, "hole_mass_mₑ": 2.4, "hole_masses_by_direction_mₑ": {"in the ab plane": 3.0, "along c": 1.7}, "hole_density_of_states_mass_mₑ": 5.9, "effective_density_of_valence_states_at_300_K_per_cm3": 3.6e+20, "valence_top_at": "zone-boundary point k = (0, 0.5, 1)", "distance_to_the_next_valence_band_eV": 0.02}, "ground_state": {"method": "r²SCAN", "program": "dft", "energy_above_hull_meV_per_atom": 22, "magnetic_order": "none"}, "notes_on_the_results": {"notes": ["The gap of these bands, 0.56 eV, is well under HSE06's with spin–orbit coupling, 1.33, but HSE06 can overstate the gaps of such compounds, so either may be the nearer.", "The remaining notes are on the crystal's structure and ground state.", "At its size, the gap in r²SCAN is typically 20 to 40% too narrow, by our tests, and can be under half the real one."]}, "run_times": {"this_property": ["r²SCAN single point with band energies, 2 runs (15 atoms, 108 k-points): 16 s (bands at 32 k-points) and 19 s (bands at 12 k-points) on 4 vCPUs (Intel Xeon).", "r²SCAN single point with band energies, 4 runs (15 atoms, 108 k-points): from 8 s (bands at 260 k-points) to 34 s (bands at 320 k-points) on 16 vCPUs, summing to 83 s.", "BoltzTraP2, band interpolation and Boltzmann transport (15 atoms, 7 bands, 456 irreducible k-points): 16 s on 4 vCPUs (AMD EPYC).", "Together these used 26 vCPU-minutes."]}}